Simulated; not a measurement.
{"formula": "NiMnFeSe3", "space_group": "P2_1/m", "property": "orbital make-up of the electronic states", "method": {"name": "r²SCAN+rVV10, with Löwdin's projections of the states", "program": "our DFT code", "known_error": "In our tests on 61 crystals, our DFT code and VASP agreed within 0.05 eV on a centre and 1 point on a share nine times in ten, but another choice of orbitals often changes a share by 10 to 60% of itself, and typically moves a centre by 0.1 eV, or by 0.3 for an early metal's d and 0.7 for a metal's p."}, "notes": ["Our DFT code projects the states on free atoms' orbitals, made orthogonal by Löwdin's method, and our own script averages over energy, so counts and shares are approximate.", "A shell's centre is the mean energy of the middle 80% of its filled states, over all its element's atoms, and its marks are the means around their 10% and 90% points. Its count includes its share of the bonds, so a formally empty shell has one too.", "Energies are from the Fermi level, and states are counted down to −12 eV, or −17 for Se 4p. A shell may have gaps between its marks, so its centre is a mean and needn't be a level. Weight in a distant band can pull a mark far out, and the centre too.", "Densities of states are of both spins, and are converged to about 5%, except beside narrow peaks and in dips. Those at the Fermi level are averaged over about 0.1 eV, so beside a steep edge they take in its tail.", "The rest of the states lies in shells that aren't named, such as most elements' outer s, or in no orbital, as between the atoms. Most metals' empty p shells aren't projected on, so their neighbours' counts and shares take in part of that weight.", "These states are calculated without spin–orbit coupling, which would split Se 4p.", "The remaining notes are on the crystal's structure and ground state.", "Without a U, r²SCAN+rVV10 can turn an insulating sulfide or selenide with moments into a metal, as r²SCAN did GaV₄S₈ in our tests, though most such metals had no gap in HSE06 either.", "r²SCAN+rVV10 can give a metal moments that are too large, or that the real one lacks, and can choose the wrong order."], "structure": {"cell": {"a": 6.847, "b": 3.658, "c": 9.673, "beta": 102.36}, "sites": [["Ni", "2e", 0.0529, 0.25, 0.4253], ["Mn", "2e", 0.2178, 0.25, 0.7007], ["Fe", "2e", 0.5902, 0.25, 0.0853], ["Se", "2e", 0.5779, 0.25, 0.8256], ["Se", "2e", 0.7328, 0.25, 0.4975], ["Se", "2e", 0.9446, 0.25, 0.1757]], "relaxed_in": "r²SCAN+rVV10", "starting_structure": "a calculated one from the Open Quantum Materials Database"}, "values": {"filled_shells": {"Ni 3d": {"electrons_per_atom": 8.8, "centre_eV": -2.18, "lower_mark_eV": -4.3, "upper_mark_eV": -0.7}, "Mn 3d": {"electrons_per_atom": 5.5, "centre_eV": -3.15, "lower_mark_eV": -4.8, "upper_mark_eV": -1.2}, "Fe 3d": {"electrons_per_atom": 6.5, "centre_eV": -3.25, "lower_mark_eV": -5.1, "upper_mark_eV": -0.8}, "Se 4p": {"electrons_per_atom": 4.6, "centre_eV": -3.55, "lower_mark_eV": -5.7, "upper_mark_eV": -1.0}}, "states_at_the_fermi_level_per_eV_per_atom": 0.53, "mean_states_per_eV_per_atom_in_ranges_from_the_fermi_level": {"−1.5 to 0 eV": 0.87, "−0.3 to 0 eV": 0.52, "0 to 0.3 eV": 0.41, "0 to 1.5 eV": 0.42}, "shares_at_the_fermi_level_percent": {"Se 4p": 33, "Ni 3d": 30, "Fe 3d": 25, "Mn 3d": 7, "the rest": 5}, "states_at_the_fermi_level_per_eV_per_atom_of_its_element": {"Ni 3d": 0.94, "Mn 3d": 0.22, "Fe 3d": 0.79, "Se 4p": 0.35}}, "ground_state": {"method": "r²SCAN+rVV10", "program": "our DFT code", "energy_above_hull_meV_per_atom": 87, "magnetic_order": "antiferromagnetic"}, "notes_on_the_results": {"notes": ["Within 1.5 eV of the Fermi level the density of states, per eV and atom and averaged over about 0.1 eV, is highest (1.32) at −1.15 eV. It stays above half of that from −1.68 to −0.48 eV, which reaches beyond those 1.5 eV. Within 1.5 eV of the Fermi level it is lowest (0.18) at +0.40 eV."]}, "run_times": {"this_property": ["Our DFT code, r²SCAN+rVV10 single point with density of states (24 atoms, 120 k-points, 756-point k-mesh for the density of states, spin-polarised): 4.8 min on 16 vCPUs (Intel Xeon)."]}}